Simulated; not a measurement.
{"formula": "CsNdSnS4", "space_group": "P2_1/m", "property": "band gap", "method": {"name": "HSE06, without phonons or spin–orbit coupling, but for the values that name the coupling", "program": "our DFT code", "known_error": "In our tests on six semiconductors with 4f electrons in the core, HSE06's gap was narrower than the measured one, mostly an edge of absorption, by 0.35 eV on average and by up to 0.6."}, "notes": ["HSE06's band edges were sought on its k-mesh, at points where the ground state's bands lie at or near their edges, and where its own levels pointed to a narrower gap. So a place that symmetry doesn't fix is usually taken from those bands, and is only rough.", "Real 4f levels can lie within the gap, and absorb light below it.", "Coordinates of k are in the reciprocal axes of the conventional cell.", "The remaining notes are on the crystal's structure and ground state.", "Nd is calculated as trivalent, with its 4f electrons held in the core, so their moment and levels are left out. Its PAW file is pslibrary's, regenerated with an added f projector that was set by agreement with VASP.", "The ground state's values with spin–orbit coupling are our DFT code's without it, plus the changes that VASP finds in r²SCAN, since our DFT code can't add it with our PAW files that hold 4f electrons in the core."], "structure": {"cell": {"a": 6.79, "b": 6.892, "c": 9.444, "beta": 108.64}, "sites": [["Cs", "2e", 0.246, 0.25, 0.4425], ["Nd", "2e", 0.2765, 0.25, 0.9494], ["Sn", "2e", 0.7264, 0.25, 0.8309], ["S", "2e", 0.9304, 0.25, 0.6708], ["S", "2e", 0.9516, 0.25, 0.0819], ["S", "4f", 0.4833, 0.5119, 0.7998]], "relaxed_in": "r²SCAN+rVV10", "starting_structure": "a calculated one from the Alexandria database"}, "values": {"band_gap_eV": 3.04, "gap_type": "indirect", "valence_top_at": "Γ", "conduction_bottom_at": "zone-boundary point k = (0.5, 0, 0)", "least_direct_gap_eV": 3.14, "least_direct_gap_at": "near k = (0.45, 0, −0.19)", "band_gap_with_spin_orbit_eV": 3.03, "least_direct_gap_with_spin_orbit_eV": 3.14}, "ground_state": {"method": "r²SCAN+rVV10", "program": "our DFT code", "energy_above_hull_meV_per_atom": 26, "band_gap_eV": 2.43, "band_gap_with_spin_orbit_eV": 2.43, "magnetic_order_without_4f_moments": "none"}, "notes_on_the_results": {"notes": ["The gap with spin–orbit coupling is HSE06's, less the 0.01 eV that the coupling takes from the gap in VASP's r²SCAN on this structure. That is only an estimate. The least direct gap with it is estimated in the same way. The coupling can't be added in our DFT code, since our PAW files with 4f electrons in the core are only scalar-relativistic."]}, "run_times": {"this_property": ["Our DFT code, HSE06 single point with band energies (14 atoms, 24 k-points, bands at 4 k-points): 4.5 min on 16 vCPUs (Intel Xeon)."]}}